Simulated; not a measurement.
{"material": "amorphous Sn₅₃Zn₄₀Ge₇ oxide", "family": "amorphous oxide semiconductors", "design": {"base": "Sn", "second": "Zn", "second_percent": 40, "third": "Ge", "third_percent": 7, "fourth": null, "fourth_percent": 0}, "nominal_atomic_percent": {"Ge": 2.69, "O": 61.54, "Sn": 20.38, "Zn": 15.38}, "method": "One cell of this glass, which learned potentials quenched from the melt and DFT then relaxed. One cell's values scatter about the glass's. Springs kept the hot anions from pairing. So fast a quench leaves more disorder than a real glass has, and the composition may really crystallise or unmix. VASP then calculated the cells in r²SCAN+rVV10 at one k-point, without spin. A cell counts as relaxed if no force is over 0.15 eV/Å. A learned potential proposes how the ions follow a strain or a field, and directions in which it slides are pinned. That can leave one cell's modulus a fifth too high. The moduli are Voigt's averages, an upper bound. Neighbours are counted within 1.32 times the cation's usual distance to its three nearest anions, and their means are over the cations. The mean bond length averages each kind of bond's median. The formation energy is from the elements' crystals and molecules, whose runs had their own cutoff and k-meshes, with no correction. The electrons' responses are plain r²SCAN's. The spectrum is of independent electrons on a finer mesh, with the empty bands raised by HSE06's shift. Tauc's line is fitted where α is 30,000 to 200,000 per cm, and no gap is given where it ends well below the cells' lowest transitions. The index is at 633 nm, from ε∞ in a finite field, with that spectrum's dispersion.", "check_against_measurements": {"summary": "Against measurements on dense films and bulk glasses of oxides and oxynitrides, this method's mean error, and its root-mean-square error in a change, were: density 1% low and 5% (45 cases); Young's modulus 18% low and 21% (29 cases); index 1% high and 3% (34 cases); dielectric constant κ 3% low and 37% (76 cases); Tauc gap 13% low and 23% (31 cases, and 1 with no value). Over amorphous materials of all sorts, they were 1% high and 2% for 50 bond lengths, and 1% high and 13% for 53 coordination numbers. No formation energy or thermal conductivity was compared.", "properties": {"density": {"bar": "met", "least_change_taken_as_resolved": "12%"}, "Young's modulus": {"bar": "missed, with an error in a change of 21% (23% among films), against a bar of 11% and 64% for predicting no change", "least_change_taken_as_resolved": "26%"}, "refractive index": {"bar": "missed, with an error in a change of 4.1% among films, against a bar of 3.5% and 19% for predicting no change", "least_change_taken_as_resolved": "7%"}, "dielectric constant κ": {"bar": "missed, with an error in a change of 37% (45% among films), against a bar of 15% and 90% for predicting no change", "least_change_taken_as_resolved": "57%"}, "mean bond length": {"bar": "missed, with an error in a change of 2.7% among films, against a bar of 2% and 22% for predicting no change", "least_change_taken_as_resolved": "4%"}, "mean coordination number": {"bar": "missed, with an error in a change of 13% (15% among films), against a bar of 10% and 69% for predicting no change", "least_change_taken_as_resolved": "17%"}}}, "atoms_in_the_cell": {"Ge": 3, "O": 61, "Sn": 20, "Zn": 15}, "density_g_per_cm3": 6.214, "youngs_modulus_gpa": 114.132, "mean_coordination": 5.184, "mean_bond_length_angstrom": 2.036, "formation_energy_ev_per_atom": -1.718, "bulk_modulus_gpa": 117.256, "shear_modulus_gpa": 42.658, "failures": [], "structure_from_the_learned_potential": {"cubic_cell_side_angstrom": 10.696, "positions_angstrom": {"Ge": [[9.703, 0.072, 8.228], [7.851, 6.57, 7.977], [4.117, 1.389, 8.976]], "O": [[7.883, 7.071, 3.569], [2.415, 1.182, 9.0], [4.841, 1.694, 1.838], [10.349, 1.363, 9.29], [6.524, 4.666, 0.351], [9.048, 9.399, 5.455], [4.93, 0.04, 9.708], [0.182, 0.435, 6.961], [7.892, 10.268, 10.357], [10.404, 6.201, 5.411], [9.269, 5.578, 8.363], [0.863, 10.609, 3.831], [1.488, 5.168, 0.774], [2.102, 1.692, 6.13], [10.315, 9.743, 1.091], [8.325, 4.234, 5.472], [3.54, 0.774, 3.877], [7.516, 7.663, 0.922], [3.857, 4.19, 1.657], [1.178, 6.491, 8.587], [2.791, 8.575, 4.427], [3.852, 3.554, 5.077], [7.381, 2.367, 1.216], [2.265, 10.576, 1.154], [4.941, 1.945, 7.526], [3.864, 5.952, 10.48], [1.06, 8.522, 6.35], [8.019, 0.217, 7.738], [10.599, 3.495, 6.902], [3.623, 10.298, 6.316], [4.556, 2.836, 9.957], [7.924, 8.073, 8.908], [9.63, 4.821, 2.654], [1.421, 3.837, 9.106], [6.378, 4.062, 3.554], [6.431, 5.89, 8.811], [7.566, 6.878, 6.339], [5.83, 9.264, 4.361], [8.565, 1.357, 4.841], [6.085, 9.473, 6.947], [0.601, 3.072, 3.748], [3.952, 7.216, 7.134], [10.237, 9.284, 8.995], [5.329, 8.299, 9.947], [2.53, 8.004, 1.406], [2.681, 8.752, 9.336], [2.214, 5.745, 3.443], [10.024, 1.601, 1.809], [10.035, 6.967, 0.388], [7.306, 10.263, 2.646], [9.849, 3.942, 0.003], [1.764, 2.522, 0.947], [5.991, 1.176, 4.959], [5.024, 6.634, 4.857], [5.958, 4.471, 6.458], [2.14, 5.477, 5.933], [4.934, 9.467, 1.807], [0.199, 7.79, 3.273], [3.868, 4.66, 8.157], [7.501, 3.124, 8.635], [5.223, 6.774, 1.947]], "Sn": [[3.234, 6.168, 1.834], [5.962, 6.54, 0.027], [5.716, 3.919, 8.349], [5.801, 3.467, 1.799], [4.082, 1.641, 5.671], [6.561, 9.667, 8.904], [2.896, 3.96, 10.475], [4.156, 5.342, 6.192], [5.406, 0.263, 3.102], [1.695, 10.292, 5.631], [0.085, 5.5, 9.925], [9.084, 8.641, 10.595], [1.432, 7.096, 4.803], [0.106, 3.512, 1.759], [4.536, 8.494, 5.733], [1.046, 2.197, 7.866], [3.7, 9.316, 0.209], [6.545, 8.252, 2.651], [7.497, 10.493, 5.671], [1.154, 9.239, 2.322]], "Zn": [[0.549, 0.825, 0.322], [9.937, 4.449, 4.533], [8.704, 3.685, 7.258], [2.128, 3.969, 4.428], [3.243, 6.871, 8.86], [8.254, 0.692, 1.362], [8.051, 3.393, 10.465], [10.15, 1.254, 3.811], [2.885, 1.557, 2.201], [1.13, 8.457, 8.268], [9.012, 7.578, 5.19], [6.854, 5.596, 4.847], [0.52, 5.362, 7.07], [9.436, 6.663, 2.327], [7.371, 2.81, 4.553]]}}, "structure_relaxed_by_dft": {"cubic_cell_side_angstrom": 10.672, "positions_angstrom": {"Ge": [[9.667, 0.079, 8.192], [7.828, 6.559, 7.94], [4.1, 1.382, 8.966]], "O": [[7.873, 7.055, 3.554], [2.394, 1.186, 8.986], [4.825, 1.686, 1.839], [10.31, 1.376, 9.257], [6.497, 4.64, 0.319], [9.037, 9.366, 5.52], [4.919, 0.043, 9.709], [0.189, 0.438, 6.934], [7.865, 10.253, 10.331], [10.387, 6.184, 5.4], [9.249, 5.565, 8.34], [0.85, 10.58, 3.816], [1.484, 5.163, 0.773], [2.106, 1.711, 6.121], [10.275, 9.725, 1.09], [8.304, 4.229, 5.457], [3.524, 0.766, 3.878], [7.494, 7.65, 0.914], [3.85, 4.178, 1.653], [1.177, 6.488, 8.57], [2.796, 8.559, 4.409], [3.862, 3.545, 5.064], [7.362, 2.348, 1.219], [2.258, 10.557, 1.146], [4.94, 1.928, 7.52], [3.855, 5.944, 10.454], [1.062, 8.504, 6.324], [7.979, 0.243, 7.715], [10.571, 3.492, 6.863], [3.61, 10.274, 6.32], [4.551, 2.823, 9.952], [7.897, 8.057, 8.885], [9.623, 4.811, 2.658], [1.409, 3.834, 9.076], [6.363, 4.056, 3.537], [6.409, 5.878, 8.779], [7.53, 6.877, 6.303], [5.819, 9.241, 4.358], [8.555, 1.354, 4.847], [6.06, 9.448, 6.938], [0.615, 3.052, 3.743], [3.967, 7.189, 7.135], [10.206, 9.27, 8.971], [5.309, 8.278, 9.924], [2.522, 7.982, 1.394], [2.671, 8.752, 9.305], [2.209, 5.727, 3.438], [10.011, 1.604, 1.799], [10.013, 6.954, 0.379], [7.298, 10.23, 2.653], [9.828, 3.937, 0.01], [1.769, 2.521, 0.929], [5.98, 1.178, 4.952], [5.003, 6.617, 4.835], [5.954, 4.444, 6.458], [2.146, 5.466, 5.927], [4.919, 9.438, 1.81], [0.2, 7.769, 3.263], [3.851, 4.62, 8.152], [7.491, 3.097, 8.617], [5.214, 6.752, 1.945]], "Sn": [[3.228, 6.149, 1.832], [5.948, 6.523, 0.019], [5.711, 3.903, 8.352], [5.787, 3.455, 1.785], [4.081, 1.64, 5.666], [6.533, 9.646, 8.888], [2.895, 3.959, 10.437], [4.159, 5.322, 6.186], [5.394, 0.26, 3.096], [1.697, 10.279, 5.608], [0.084, 5.488, 9.899], [9.057, 8.624, 10.565], [1.438, 7.079, 4.791], [0.122, 3.51, 1.755], [4.529, 8.472, 5.732], [1.034, 2.199, 7.84], [3.689, 9.298, 0.209], [6.523, 8.228, 2.647], [7.481, 10.47, 5.661], [1.146, 9.222, 2.306]], "Zn": [[0.55, 0.838, 0.304], [9.932, 4.416, 4.54], [8.678, 3.683, 7.237], [2.132, 3.952, 4.429], [3.216, 6.866, 8.842], [8.253, 0.679, 1.362], [8.051, 3.354, 10.441], [10.13, 1.27, 3.806], [2.87, 1.56, 2.203], [1.12, 8.451, 8.24], [9.002, 7.556, 5.165], [6.846, 5.582, 4.813], [0.515, 5.357, 7.056], [9.423, 6.647, 2.314], [7.334, 2.801, 4.571]]}}, "run_times": ["melt and quench on the learned potential PET-MAD-S 1.6 (with VASP's single points, to correct its pressure), 6 runs (99 to 101 atoms): 2,198 to 6,067 s each on 16 vCPUs (AMD EPYC, Intel Xeon).", "r²SCAN+rVV10 relaxation in VASP, 6 runs (99 to 101 atoms): 847 to 3,030 s each on 16 vCPUs (AMD EPYC, Intel Xeon).", "r²SCAN response to a field in VASP, 4 runs (99 to 101 atoms): 2,104 to 5,406 s each on 16 vCPUs (AMD EPYC, Intel Xeon).", "r²SCAN+rVV10 force constants in VASP, 4 runs (99 to 101 atoms): 2,022 to 3,221 s each on 16 vCPUs (AMD EPYC).", "r²SCAN+rVV10 elastic constants in VASP, 6 runs (99 to 101 atoms): 2,610 to 4,717 s each on 16 vCPUs (AMD EPYC, Intel Xeon).", "HSE06 levels in VASP, 4 runs (99 to 101 atoms): 192 to 476 s each on 16 vCPUs (AMD EPYC, Intel Xeon).", "r²SCAN optical spectrum in VASP, 4 runs (99 to 101 atoms): 1,139 to 2,498 s each on 16 vCPUs (AMD EPYC, Intel Xeon).", "r²SCAN response to a field in VASP (again, by damped steps, as the Born charges had missed their sum rule) (101 atoms): 7,237 s on 16 vCPUs (AMD EPYC)."]}